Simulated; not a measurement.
{"formula": "LaNi2Zn10", "space_group": "Fmmm", "property": "Bader charges", "method": {"name": "r²SCAN, with Bader's analysis of the density", "program": "our DFT code", "known_error": "In our tests on over 100 crystals, our DFT code's and VASP's mean charges of an element differed by 0.01 e in the median, and by about 0.3 e at most, in perchlorates, where our DFT code's match a calculation with all the electrons."}, "notes": ["Sites are numbered by element in the order of the structure's list, and are given only where an element's atoms differ by 0.05 e or more.", "A Bader charge is not an oxidation state: in a salt it's usually smaller, and in an alloy it also counts how the atoms share the space.", "Our own script averages the atoms' charges, and gives any maximum of the density on a bond between two like atoms of a non-metal or metalloid to those atoms.", "Electrons between the atoms, as in an electride, count as an atom's unless the density has a maximum there."], "values": {"mean_charges_e": {"La": 1.4, "Ni": -0.37, "Zn": -0.06}, "charges_of_unlike_sites_e": {"Zn1": -0.18, "Zn2": -0.08, "Zn3": 0.01}, "mean_basin_volumes_Å3": {"La": 21.1, "Ni": 13.3, "Zn": 14.8}}, "structure": {"cell": {"a": 4.97, "b": 12.435, "c": 12.675}, "sites": [["La", "4a", 0, 0, 0], ["Ni", "8d", 0.25, 0, 0.25], ["Zn", "8e", 0.25, 0.25, 0], ["Zn", "16m", 0, 0.1093, 0.381], ["Zn", "16m", 0, 0.1684, 0.1823]], "relaxed_in": "r²SCAN", "starting_structure": "a calculated one from the Alexandria database"}, "ground_state": {"method": "r²SCAN", "program": "our DFT code", "energy_above_hull_meV_per_atom": 69, "magnetic_order": "none"}, "run_times": {"this_property": ["Our DFT code, r²SCAN single point with Bader charges (13 atoms, 500 k-points): 14 s on 16 vCPUs (AMD EPYC)."]}}